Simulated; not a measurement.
{"fragment": "Al(CH2CHCH2)Cl2", "formula": "AlC3H5Cl2", "face": "NiAl(110)", "about": "Part of a network of reactions for the thermal atomic layer deposition of NiAl on itself. The slab was cut from the crystal at rev-vdW-DF2's lattice (a = 2.881 Å), and is 6.2 Å thick, with its lowest 50% of atoms held and Al and Ni outermost. In rev-vdW-DF2 it had the lowest surface energy of 8 endings of 5 low-index faces that aren't polar, each in its smallest cell, at chemical potentials midway between those of the film's equilibria with its two neighbouring solids. In rev-vdW-DF2's tests of this slab with Cl, CO and an adatom, a finer k-mesh than the energies' moved an energy of adsorption by up to 0.02 eV (1.2%), a wider cell (where the site was the same) by 0.01 eV (1.1%), and more held layers by 0.04 eV (2.9%), where the percentages are of those energies' mean size.", "method": "Plane-wave PAW DFT. rev-vdW-DF2 made the structures and vibrations, from starts that learned potentials proposed, and r²SCAN+rVV10, optB88-vdW and RPBE are single points on those structures. optB88-vdW is close kin to rev-vdW-DF2, so their agreement shows little, and RPBE has no dispersion, so it binds large fragments too weakly. A star marks what is adsorbed. Each fragment is alone in its cell on a clean face, where a film that grows is crowded and rough. Energies are electronic, with no zero-point energy unless they say so. The slab is Al32Ni32, with its lowest 32 atoms held, in a cell of 0.94 nm² by 25 Å, with a dipole correction. Its k-mesh is 2×2 shifted for structures and 3×3 for energies, which are extrapolated from a Gaussian smearing of 0.2 eV. Each energy had a search for lower electronic states. rev-vdW-DF2's also tested for a magnet, and the other methods have spin only where it found one. Free molecules and solids were relaxed in rev-vdW-DF2 too, in cells and meshes of their own, and each method has one cutoff for them and the slab. Atoms count as bonded within 1.22 times the sum of their covalent radii plus 0.1 Å, and hollows of different stacking aren't told apart. Wavenumbers are with the slab held still, so by the reduced mass the stretch of a bond to one of its atoms is too low, by up to about half where that atom is much the lighter.", "search": "The learned potential PET-MAD relaxed 112 starts, which were made by docking it at random sites. It then tried 96 changes to the lowest. Another learned potential relaxed 144 more starts. DFT relaxed 5 of the proposed structures.", "known_errors": ["Against 9 binding energies of H, O and small molecules on Ru, Rh and Ir, derived from measurements, the mean absolute error was 0.33 eV (29% of the mean size) in rev-vdW-DF2, 0.49 (43%) in r²SCAN+rVV10, 0.33 (29%) in optB88-vdW and 0.29 (25%) in RPBE. In rev-vdW-DF2, all of them were too strong. RPBE's error is mostly that of NH₃ and two alkanes, which it binds too weakly or not at all. In rev-vdW-DF2, 7 differences between them of over 0.2 eV (0.61 on average) were 25% off, and 100% had the right sign. So rev-vdW-DF2 missed our pass mark (0.2 eV and 25%, with differences under 50% off and 85% right in sign). Trends between faces are barely tested. No measured case had a halogen, a precursor or a large ligand, or was on Mo or a compound.", "In all 26 whole reactions that were checked against tabulated enthalpies (of metal halides, carbonyls and RuO₄), all four methods put the way from the gaseous precursor to the film too far uphill, by a mean 1.6 to 1.9 eV a molecule (47% to 57% of the mean size). Their spread doesn't show this error, and how it's shared among the steps is unknown.", "A random 75 early fragments were searched again, about three times as hard and from another seed. In rev-vdW-DF2 that found a state over 0.1 eV lower (3% of a mean formation energy) in 6 of them, by at most 0.8 eV. The larger ones among them had had about 50 to 65 starts on PET-MAD, where later ones have 112."], "first_starts_that_became_something_else_on_PET-MAD": {"Al(CH2CHCH2)Cl* + Cl*": 19, "Al(CH2CHCH2)* + 2 Cl*": 1}, "adsorption_energy_eV": {"reaction": "Al(CH2CHCH2)Cl2(g) → Al(CH2CHCH2)Cl2*", "rev-vdW-DF2": -1.91, "r²SCAN+rVV10": -2.07, "optB88-vdW": -1.95, "RPBE": -0.62, "range": "1.45 eV, 89% of their mean size (0.16 eV without RPBE)", "signs": "agree"}, "formation_energy_eV": {"reaction": "Al(solid) + 3 CH4(g) + 2 HCl(g) → Al(CH2CHCH2)Cl2* + 4.5 H2(g)", "rev-vdW-DF2": -0.66, "r²SCAN+rVV10": -0.53, "optB88-vdW": -0.99, "RPBE": 1.02, "range": "2.01 eV, 251% of their mean size (0.46 eV without RPBE)", "signs": "differ, but only by RPBE's"}, "desorption": {"about": "Whole, by detailed balance with an ideal gas, assuming that every collision sticks with no barrier, on 15 sites a nm². It may react sooner. The adsorbate's atoms vibrate harmonically on a rigid slab, with imaginary modes and those under 50 cm⁻¹ raised to that, which understates the entropy of what is loosely bound.", "°C": [200, 300, 400], "rev-vdW-DF2_zero_point_change_on_adsorbing_eV": 0.02, "free_energy_of_adsorption_at_10_Pa_eV": {"rev-vdW-DF2": [-0.46, -0.17, 0.11], "r²SCAN+rVV10": [-0.63, -0.34, -0.05], "optB88-vdW": [-0.5, -0.21, 0.08]}, "log10_rate_constant_per_s": {"rev-vdW-DF2": [-1.1, 2.3, 4.6], "r²SCAN+rVV10": [-2.8, 0.8, 3.4], "optB88-vdW": [-1.5, 1.9, 4.3], "range": [1.7, 1.5, 1.2]}, "unbound_at_this_structure_or_too_weakly_bound_for_a_rate_in": ["RPBE"]}, "in_rev-vdW-DF2": {"bonded": "Al to 2 Al and 1 Ni; Cl to 1 Al (×2)", "bonds_to_the_slab_Å": {"Al1–Ni(s)": [2.33], "Al1–Al(s)": [3.02, 3.07], "Cl10–Al(s)": [2.61], "Cl11–Al(s)": [2.51]}, "own_bonds_Å": {"C2–C5": 1.37, "Al1–C7": 2.02, "C5–C7": 1.46, "Al1–Cl10": 2.25, "Al1–Cl11": 2.3}, "bader_charge_e": -0.26, "bader_charges_e": {"Al1": 2.13, "C2": -0.25, "C5": -0.04, "C7": -0.57, "Cl10": -0.85, "Cl11": -0.85}, "work_function_eV": {"clean": 4.89, "with_it": 4.67}, "d_band_centre_of_the_bonded_atoms_when_clean_eV": -1.53, "largest_move_of_a_slab_atom_Å": 0.17, "wavenumbers_cm-1": "53 60 65 101 111 112 122 142 156 174 237 278 326 376 423 528 671 720 833 927 950 1001 1006 1181 1280 1381 1420 1537 2959 2996 3021 3034 3108", "poses_and_their_eV_above_it_on_the_structures_mesh": [["Al to 2 Al and 1 Ni; Cl to 1 Al (×2)", 0.0], ["Al to 2 Al and 1 Ni; Cl to 1 Al (×2)", 0.05], ["Al to 2 Al and 1 Ni; C to 1 Ni; Cl to 1 Al (×2)", 0.09]], "structure_Å": "Al1 0.00 0.00 2.11; C2 3.37 0.32 2.66; H3 4.38 0.64 2.39; H4 3.26 -0.72 2.97; C5 2.41 1.26 2.93; H6 2.62 2.29 2.62; C7 1.08 1.02 3.48; H8 1.09 0.30 4.32; H9 0.56 1.94 3.76; Cl10 -2.17 0.11 2.71; Cl11 0.68 -2.15 2.60; Al(s) -2.24 0.31 0.11; Al(s) 1.11 -2.06 0.13; Ni(s) 0.26 0.30 -0.18"}, "run_times": ["a search for a fragment's poses with the learned potential PET-MAD (75 atoms): 733 s on 16 vCPUs (AMD EPYC).", "relaxations with a learned potential, and not DFT (75 atoms): 31 s on one shared H100.", "rev-vdW-DF2 relaxation of a slab, 6 runs (64 to 75 atoms): 23 to 250 s each on 16 vCPUs (AMD EPYC).", "rev-vdW-DF2 single point on a slab, with a search for lower electronic states, 3 runs (64 to 75 atoms): 12 to 242 s each on 16 vCPUs (AMD EPYC).", "r²SCAN+rVV10 single point on a slab, with a search for lower electronic states, 2 runs (64 to 75 atoms): 68 to 134 s each on 16 vCPUs (AMD EPYC).", "optB88-vdW single point on a slab, with a search for lower electronic states, 2 runs (64 to 75 atoms): 25 to 40 s each on 16 vCPUs (AMD EPYC).", "RPBE single point on a slab, with a search for lower electronic states, 2 runs (64 to 75 atoms): 17 to 31 s each on 16 vCPUs (AMD EPYC).", "rev-vdW-DF2 force constants of an adsorbate by finite differences in the DFT code, 2 runs (75 atoms): 361 to 408 s each on 16 vCPUs (AMD EPYC)."]}